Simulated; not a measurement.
{"formula": "As2Se3", "space_group": "P-1", "property": "point defect", "of": {"defect": "Br on Se's site", "site": ["Se", "2i", 0.3219, 0.7824, 0.8853]}, "method": {"name": "r²SCAN+rVV10 supercell at one k-point, searched from several starting structures in PBEsol, corrected for its size, and set against HSE06's band edges", "program": "VASP 6.6.1, with our DFT code for the band edges and the permittivity, and pydefect 0.10.1 for the correction"}, "notes": ["Charges from +1 to −1 were calculated, in a supercell of 60 atoms whose images lie 11.0 Å apart. There, at one mean-value k-point, away from Γ, VASP relaxed twelve defect structures with PBEsol, and then, with r²SCAN+rVV10, the best at each charge that the defect held. A relaxation stops, often at its first step in the second functional, once it is predicted to gain under 4 meV more in the first or 8 meV in the second, and that gain is counted. One that runs out of steps may have up to 50 meV left. The size correction (after Kumagai and Oba) uses a static permittivity of 7.2 to 10.2 by axis. Of three sites it is on the one that is lowest at a charge of +1, by 0.13 and 0.29 eV in PBEsol. Its other charges were started only there, and on another site its levels may differ. Of the six sites that Se has, only three were calculated.", "Br₂ is taken as no richer than at 1000 K and 1 bar, and all else is at 0 K.", "Only the nearest neighbours are listed, so longer bonds may be left out.", "The remaining notes are on the crystal's structure and ground state.", "The gap in r²SCAN+rVV10 is typically 20 to 30% too narrow, by our tests."], "values": {"host_band_gap_eV": 1.9, "stable_charges": [1, 0, -1], "transition_levels": [{"charges": "+1/0", "above_valence_band_eV": 0.83, "below_conduction_band_eV": 1.07}, {"charges": "0/-1", "above_valence_band_eV": 1.1, "below_conduction_band_eV": 0.8}], "formation_energy_with_fermi_level_at_valence_band_top_eV": {"+1": 0.62, "0": 1.45, "-1": 2.55}, "formation_energy_with_fermi_level_in_mid_gap_eV": 1.45, "growth_for_these_energies": {"favours_the_defect": "most", "chemical_potentials_from_elements_at_0_K_eV": {"Br": -1.08, "Se": -0.14}, "in_equilibrium_with": ["Br₂ gas at 1000 K and 1 bar", "solid As₄Se₄ from the Materials Project"]}, "unpaired_electrons": {"+1": 0, "0": 1, "-1": 0}, "capture_of_a_carrier": {"charge_before": 1, "captures": "electron", "zero_phonon_line_eV": 1.07, "relaxation_energy_eV": 0.54, "mean_phonon_energy_meV": 11, "huang_rhys_factor": 48.7, "classical_barrier_to_nonradiative_capture_eV": 0.14, "emission_peak_if_radiative_eV": 0.54, "emission_width_at_300_K_eV": 0.4}}, "structure": {"cell": {"a": 6.063, "b": 9.103, "c": 10.547, "alpha": 102.12, "beta": 102.63, "gamma": 89.73}, "sites": [["As", "2i", 0.0573, 0.1292, 0.1643], ["As", "2i", 0.1786, 0.8173, 0.3373], ["As", "2i", 0.3925, 0.6878, 0.6667], ["As", "2i", 0.3942, 0.3701, 0.8275], ["Se", "2i", 0.0545, 0.2848, 0.8804], ["Se", "2i", 0.0854, 0.0779, 0.3829], ["Se", "2i", 0.2316, 0.3792, 0.2438], ["Se", "2i", 0.2604, 0.4275, 0.6104], ["Se", "2i", 0.3219, 0.7824, 0.8853], ["Se", "2i", 0.4955, 0.881, 0.2551]], "relaxed_in": "r²SCAN+rVV10", "starting_structure": "a guess, made by putting other elements into another crystal's structure, and relaxing or resizing it with learned potentials"}, "ground_state": {"method": "r²SCAN+rVV10", "program": "our DFT code", "energy_above_hull_meV_per_atom": 21, "magnetic_order": "none"}, "notes_on_the_results": {"notes": ["Aligned by the mean electrostatic potential, HSE06's valence-band top lies 0.22 eV below r²SCAN+rVV10's, and its conduction-band bottom 0.27 eV above r²SCAN+rVV10's, whose gap is 1.41 eV with the supercell's settings. Unless it is said below, a deep level stays put while those edges move, so its depth changes by that edge's shift.", "At a charge of +1, it has 1 As at 2.42 Å, where Se had 2 As at 2.42 Å (of which 1 As is now 3.37 Å away), and one As atom has moved 1.0 Å away from the defect's site. At a charge of 0, with one unpaired electron and 60% of the atoms' spin on one As, it has 1 As at 2.43 Å, where Se had 2 As at 2.42 Å (of which 1 As is now 3.33 Å away), and lies 0.3 Å off the site. At a charge of −1, it has 1 As at 2.42 Å, where Se had 2 As at 2.42 Å (of which 1 As is now 3.47 Å away), and one As atom has moved 0.9 Å away from the defect's site.", "At a charge of +1 the defect can capture an electron from the conduction-band bottom, which frees 1.07 eV. The atoms then move, by 13.7 amu^½ Å in mass-weighted distance, and give 0.54 eV to phonons, so the emission peaks at 0.54 eV. Of that relaxation, 0.03 eV is the correction for the cell's size, mostly for the ions' polarisation beyond it. The motion and its forces are only those within the cell. By the forces that set off that motion, the phonons' mean energy is 11 meV, and so the Huang–Rhys factor is 49. That makes the band 0.18 eV wide at half its height in the cold, and 0.40 eV at 300 K. The two states' parabolas cross 0.14 eV up, which is the classical barrier to capture without light. Any error in HSE06's gap passes into these energies. Stiff modes rule the phonons' mean energy, so the Huang–Rhys factor is a lower bound. In our tests in GaN, this method's emission peaks were 0.15 to 0.9 eV too low.", "The remaining notes are on the crystal's structure and ground state.", "The crystal lies 21 meV per atom above another structure of this formula, a measured one (COD 9011471) in space group P2_1/c."], "on_the_method": {"known_error": "Twenty donors' levels were 0.15 eV from measured ones on average, but the seven deeper than 0.1 eV were 0.4 off and the worst 1.4; formation energies were 0.5 eV off for Schottky and Frenkel pairs, nearly all in halides, and a like calculation of neutral oxygen vacancies was 0.8 eV off."}}, "run_times": {"this_property": ["Our DFT code, r²SCAN single point (20 atoms, 24 k-points): 25 s on 4 vCPUs (AMD EPYC).", "Our DFT code, r²SCAN single point (20 atoms, 72 k-points): 20 s on 16 vCPUs (AMD EPYC).", "Our DFT code, r²SCAN single point with band energies, 3 runs (20 atoms, 24 k-points): from 15 s (bands at 15 k-points) to 26 s (bands at 84 k-points) on 16 vCPUs (AMD EPYC), summing to 61 s.", "Our DFT code, HSE06 single point with band energies (20 atoms, 30 k-points, bands at 4 k-points): 6.8 min on 32 vCPUs (Intel Xeon).", "Our DFT code, r²SCAN single point with band energies (20 atoms, 45 k-points, bands at 4 k-points): 17 s on 16 vCPUs (Intel Xeon).", "Our DFT code, r²SCAN DFPT Γ-point phonons, permittivity and Born charges with their ground state (20 atoms, 36 k-points, further k-points of its own for the field's response): 4.5 min on 16 vCPUs (Intel Xeon).", "pydefect, finite-size charge corrections, 12 runs: 2 to 3 s each on 4 vCPUs (AMD EPYC), summing to 28 s.", "Its runs, timed or not, include those on the perfect crystal, and any on an element, but not those behind its hull of competing phases."]}}